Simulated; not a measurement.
{"formula": "Mg2Pt5Sb", "space_group": "Pbam", "property": "optical response and colour of a metal", "method": {"name": "r²SCAN", "program": "dft", "known_error": "In our tests on 21 metals, its reflectance near 633 nm missed the measured one by 4 percentage points in the median, but by 19 to 28 in copper, TiN and AuAl₂, and in an earlier test by 38 in VN."}, "notes": ["The spectrum is that of independent particles, without local fields or spin–orbit coupling. The free electrons' damping isn't calculated, but taken as 0.1 eV. The transitions between bands are smeared by 0.1 eV, and their lifetimes, which would smooth peaks and dips, are left out.", "A reflectance is a flat surface's at normal incidence, and the colour is that of its mirror reflection in daylight. They and ε are means over polarisations. The film is free-standing and has that mean ε, and the sunlight is AM1.5G. The sphere is far smaller than the wavelength, and a value for a range is a mean over photon energy.", "The lowest plasmon is taken as the first energy at which ε₁ rises through zero with an ε₂ under 2, or under 5 if that zero is sharp. The strongest peak of energy loss can lie far higher. Over 8 eV ε₁ often grazes zero, so the plasmon can be many eV wide, and another zero could have counted. Its energy hasn't been tested against measurement."], "values": {"unscreened_plasma_energy_of_free_electrons_eV": 3.49, "least_unscreened_plasma_energy_over_polarisations_eV": 3.2, "polarisation_of_plasmon_and_onset": "along b", "lowest_plasmon_eV": 18.38, "interband_onset_eV": null, "reflectance_percent": {"450 nm": 59, "550 nm": 67, "633 nm": 68, "650 nm": 68}, "permittivity_at_633_nm": {"ε1": -11, "ε2": 36}, "interband_ε2": {"0.5 eV": 54, "0.75 eV": 29, "1 eV": 39, "1.25 eV": 40, "1.5 eV": 46, "2 eV": 34, "3 eV": 12, "5 eV": 6.6}, "plasmonic_quality_−ε1/ε2_at_633_nm": 0.31, "colour_CIELAB": {"L*": 85, "a*": -1, "b*": 6, "C*": 6}, "sunlight_absorbed_by_an_opaque_piece_percent": 37, "daylight_through_a_10_nm_film_percent": 16, "width_of_hyperbolic_range_eV": 0.0, "absorption_of_a_small_sphere_in_water_um2_per_um3": {"400 to 700 nm": 14, "700 to 1350 nm": 2.9}, "mean_interband_ε2_from_800_to_2500_nm": 39}, "structure": {"cell": {"a": 5.665, "b": 11.093, "c": 4.058}, "sites": [["Mg", "4g", 0.1951, 0.1416, 0], ["Pt", "2b", 0, 0, 0.5], ["Pt", "4g", 0.2234, 0.3849, 0], ["Pt", "4h", 0.0431, 0.7449, 0.5], ["Sb", "2d", 0, 0.5, 0.5]], "relaxed_in": "r²SCAN", "starting_structure": "a calculated one from the Alexandria database"}, "ground_state": {"method": "r²SCAN", "program": "dft", "energy_above_hull_meV_per_atom": 0, "magnetic_order": "none"}, "notes_on_the_results": {"notes": ["The free electrons' plasma energy is 3.49 eV (3.5 along a, 3.7 along b and 3.2 along c). The plasmon is given for light polarised along b, where the crystal conducts best. That polarisation's ε₁ first rises through zero at 0.77 eV, but with an ε₂ of 41 that is too damped to count as a plasmon. The lowest zero that is sharp, or has little loss, is the plasmon at 18.38 eV.", "Up to 8 eV, the mean ε₂ of the transitions between bands has a local peak of 46 at 1.6 eV. For light polarised along b, the ε₂ of the transitions between bands is already over 1 at 0.3 eV, the lowest energy that is looked at, so no onset is given. A clear window, in which it stays under 1 just above the plasmon, is looked for only where the plasmon lies under 5 eV.", "At 633 nm, depending on the polarisation, it reflects 69% along a, 69% along b and 67% along c, a contrast of 2 points.", "The absorption of a small sphere of it in water has no strong, clear peak between 0.5 and 5 eV, but rises to 66 μm² per μm³ by 5 eV. The sphere's plasmon needs ε₁ near −3.5 and a small ε₂.", "From 5.10 eV to 5.94 eV, ε₁ is negative for one polarisation and positive for another, and that is the widest of several such stretches. But to count as hyperbolic it has to be larger in size than ε₂ in both, and no such range is 0.05 eV wide. Within that stretch it comes nearest at 5.81 eV, where ε is −0.19 + 6.2i along a, 0.44 + 6.7i along b and −0.43 + 7.0i along c."]}, "run_times": {"this_property": ["r²SCAN single point with independent-particle optics (16 atoms, 240 k-points, 120-point k-mesh for the optics, 254 bands, k·p interpolation between the k-points): 4.6 min on 4 vCPUs (Intel Xeon)."]}}